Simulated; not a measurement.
{"formula": "CaAgTaS4", "space_group": "Cmcm", "property": "relaxed structure and formation energy", "method": {"name": "r²SCAN+rVV10", "program": "dft", "known_error": "On compounds with a large volume per atom in our tests, it missed measured formation enthalpies by 0.06 eV per atom and volumes by 1.7% on average. Its competing phases and elements may have used one too. Put on one zero, their energies agreed within 0.13 meV per atom in nine of ten, but about one magnetic run in fifty ended in another state."}, "notes": ["A learned potential took the relaxation's first steps, and DFT finished it. No distortion of lower symmetry was looked for, except any that an order of spins or orbitals brings, so the crystal may be unstable against one.", "The values with spin–orbit coupling rest on a further run, with no atom moved. All the others leave it out.", "The hull is built from a list of measured and predicted phases of these elements, in the same method. Most of those were relaxed by a learned potential and then loosely by DFT, which in a few left the potential's cell as it was.", "In our tests the cohesive energies of 22 transition metals missed by 0.4 eV per atom on average, and a compound carries its elements' errors in proportion.", "A label such as S1 counts that element's sites, in the structure's order.", "The formation energy is relative to fcc Ag, fcc Ca, bcc Ta and orthorhombic S₈.", "Our list of phases has no other structure of this formula, so none was compared.", "r²SCAN+rVV10 puts Cu's and Ag's filled d levels too high, so such a compound's gap is typically 0.6 to 1.1 eV too narrow, and can close."], "structure": {"cell": {"a": 7.614, "b": 11.289, "c": 8.081}, "sites": [["Ag", "4c", 0, 0.3631, 0.25], ["Ca", "4a", 0, 0, 0], ["Ta", "4c", 0, 0.6385, 0.25], ["S", "8f", 0, 0.2487, 0.521], ["S", "8g", 0.2473, 0.5191, 0.25]], "relaxed_in": "r²SCAN+rVV10", "before_relaxation": {"source": "a calculated one from the Alexandria database", "space_group": "Cmcm", "cell": {"a": 7.728, "b": 11.433, "c": 8.142}, "sites": [["Ag", "4c", 0, 0.3668, 0.25], ["Ca", "4a", 0, 0, 0], ["Ta", "4c", 0, 0.6383, 0.25], ["S", "8f", 0, 0.2494, 0.5215], ["S", "8g", 0.2472, 0.5208, 0.25]]}}, "values": {"formation_energy_eV_per_atom": -1.214, "energy_above_hull_meV_per_atom": 78, "cohesive_energy_eV_per_atom": 4.93, "band_gap_eV": 2.09, "gap_is_direct": false, "least_direct_gap_eV": 2.16, "density_g_per_cm3": 4.37, "volume_Å3_per_atom": 24.81, "magnetic_order": "none", "formation_energy_with_spin_orbit_eV_per_atom": -1.212, "band_gap_with_spin_orbit_eV": 2.09, "least_direct_gap_with_spin_orbit_eV": 2.16, "dimensions_of_bonding": 3, "is_polar": false, "nearest_neighbours_Å": {"Ta–S": 2.25, "Ag–S": 2.54, "Ca–S": 2.8}, "neighbours": {"Ag": "4 S (2 at 2.54 and 2 at 2.58 Å) and 1 Ta at 3.11 Å [AgS₄ tetrahedron, angles 94 to 119°]", "Ca": "6 S (4 at 2.80 and 2 at 2.81 Å) [CaS₆ octahedron, angles 87 to 93°]", "Ta": "4 S (2 at 2.25 and 2 at 2.32 Å) and 1 Ag at 3.11 Å [TaS₄ tetrahedron]", "S1": "1 Ta at 2.25 Å, 1 Ag at 2.54 Å and 1 Ca at 2.81 Å", "S2": "1 Ta at 2.32 Å, 1 Ag at 2.58 Å and 2 Ca at 2.80 Å"}, "lowest_mixture_of_other_formulas": [{"formula": "AgTaS3", "space_group": "Cmcm", "share_of_atoms": 0.714, "formation_energy_eV_per_atom": -0.815, "structure_is_from": "the Materials Project"}, {"formula": "CaS", "space_group": "Fm-3m", "share_of_atoms": 0.286, "formation_energy_eV_per_atom": -2.485, "structure_is_from": "the Materials Project"}], "energy_above_that_mixture_meV_per_atom": 78}, "notes_on_the_results": {"notes": ["Through its 4 S, Ag shares an edge with 1 Ta, and corners with 6 Ca and 2 Ta. Through its 6 S, Ca shares edges with 2 Ca, and corners with 6 Ag and 6 Ta. Through its 4 S, Ta shares an edge with 1 Ag, and corners with 2 Ag and 6 Ca.", "No moments survive from a start with parallel spins.", "The band gap is indirect, from Γ to a point near k = (0, 0.41, 0). At their nearest, the two edges' k-points lie 0.23 Å⁻¹ apart. The least direct gap lies at a point near k = (0, 0.16, 0). Here k is in the reciprocal axes of the conventional cell."]}, "run_times": {"relaxation_and_ground_state": ["The learned potential PET-MAD, first guess at the structure, which DFT may not use (14 atoms): 14 s on 4 vCPUs (AMD EPYC).", "r²SCAN+rVV10 single point, 3 runs (14 atoms): from 9 s (3×3×3 k-mesh) to 20 s (128 k-points) on 4 vCPUs (AMD EPYC), summing to 49 s.", "r²SCAN+rVV10 relaxation (14 atoms, 36 k-points, 5 steps): 10 s on 16 vCPUs (AMD EPYC).", "r²SCAN+rVV10 single point with band energies (14 atoms, 36 k-points, bands at 52 k-points): 10 s on 16 vCPUs (AMD EPYC).", "r²SCAN+rVV10 single point with band energies, 2 runs (14 atoms, 36 k-points): 14 s (bands at 10 k-points) and 17 s (bands at 18 k-points) on 4 vCPUs (AMD EPYC).", "r²SCAN+rVV10+SOC single point with band energies (14 atoms, 3×3×3 k-mesh, bands at 12 k-points): 12 s on 16 vCPUs (AMD EPYC).", "Together these used 15 vCPU-minutes."]}}